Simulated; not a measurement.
{"film": "porous organosilicate glass (SiCOH) with two methyl groups to three Si", "guest": "Ta", "method": "Plane-wave PAW DFT in our DFT code, at Γ, in fixed periodic cells with one added atom of the guest. Many starts were proposed by a learned potential, and r²SCAN found every structure here, with a cutoff of 330 eV, coarse grids and a held total spin. Energies are single points at those structures, with a free spin and the program's search for lower electronic states, in r²SCAN, r²SCAN+rVV10 and PBEsol at 570 eV, and in HSE06 and DD-PBE0 at 510 eV. (The cutoffs are smooth, and the program's warnings quote their upper ends, 10% higher.) Another method may prefer another site, spin or path than r²SCAN's. DD-PBE0 is PBE0 with 1/ε∞ of exact exchange, here 0.54. A full shell with a wide gap was tested for a magnetic state only in r²SCAN. There is no spin–orbit coupling, and no thermal or zero-point term. A cell's highest filled and lowest empty Kohn–Sham levels are given where they lie at the guest, shifted for its images, which can put them outside the gap.", "cells": "The film is modelled by 5 periodic cells, with no surface, which were chosen from 12 for a low energy and a wide gap. Each was built from chosen groups, with no dangling bond, by Wooten, Winer and Weaire's bond switching on our own rough springs, at a chosen 1.12 g/cm³ and around a pore about 1 nm wide, so its chemistry is assumed, and a deposited film has more defects. The learned potential PET-MAD-S 1.6 then relaxed each, with or without a brief anneal, and kept whichever of 50 or more local disturbances lowered it, and r²SCAN+rVV10 relaxed it to zero stress. This record uses 3 of them.", "check_against_measurements": "We found no measured energy of solution or charge level to check these against. Ten ions' bonds in silica, two silicate glasses and As₂Se₃ were a mean of 3.7% from those in X-ray absorption, and mostly too long, which missed our mark of 3%. The measured ions have compensating charges nearby, which these lack, and six are in a glass of another composition.", "known_errors": "Cells scatter by a median 0.14 eV, and in 10 trials another seed's first search moved the stablest energy by a mean of 0.15 eV (each about 6% of a typical one), and at worst by 0.65 eV. In cells four times as large, 9 energies at charge +1 moved by a mean of 0.02 eV (about 1%), 16 at +2 by 0.10 eV (2%), and 10 at higher charges by 0.25 eV (5%), and at worst by 0.53 eV. About a tenth of charged sites have a potential that is centred away from the guest, and can be further off. VASP's r²SCAN, at the same structures, differed from 21 energies of solution by a mean of 0.04 eV (1.5%). A search twice as hard found a site over 0.1 eV lower for 16 of 81 charges, and ended that much higher for 3. Real films have rarer and deeper sites, and other defects, than a few small cells do, and their density may differ.", "film_alone": {"atoms_in_a_cell": {"Si": 27, "C": 18, "O": 45, "H": 54}, "density_g_per_cm3": 1.29, "r²SCAN_permittivity_at_Γ_as_a_median_of_three_cells": {"static": 2.59, "optical": 1.85}, "gap_at_Γ_eV": {"r²SCAN": 6.39, "r²SCAN+rVV10": 6.26, "PBEsol": 5.65, "HSE06": 7.02, "DD-PBE0": 10.24}}, "definitions": "An energy of solution is that of moving one atom from its own crystal (bcc Ta, relaxed in each semilocal method on a dense mesh), or from the vacuum, to the lowest site found in a cell. Any electrons go to or from the middle of that method's gap. A real contact sets another Fermi level, and each eV higher adds the charge × 1 eV, so a negative energy needn't mean that the metal dissolves. A charge is the whole cell's, and needn't be the guest's oxidation state. Its images are corrected by Kumagai and Oba's scheme. Charges from 0 to +2 were tried. A learned potential relaxed over 100 starts in a cell, in its voids and its bonds, and at each charge r²SCAN relaxed the lowest few and some others. The guest replaces no atom, so a slow reaction with the film could end lower. A charge has values only if r²SCAN leaves no loose electron, hole or spin in the film in at least half of the cells, though the film's own bonds may take up or give a pair of electrons. A level under 0 or over the gap lies in a band. Two of the film's atoms count as bonded up to 0.33 Å over their covalent radii's sum, unless both are Si, Ge, B or P and they share two or more N, O or C neighbours. A bond is listed as broken or made only if their distance also changes by over 0.5 Å, and a metal's contacts with metals, Si or Ge aren't listed.", "stablest_charge_at_mid-gap": {"r²SCAN": "+1", "r²SCAN+rVV10": "+1", "PBEsol": "+1", "HSE06": "+1", "DD-PBE0": "+1"}, "its_mean_energy_of_solution_eV": {"from_its_crystal": {"r²SCAN": 3.43, "r²SCAN+rVV10": 3.42, "PBEsol": 3.43}, "from_the_free_atom": {"r²SCAN": -4.48, "r²SCAN+rVV10": -4.89, "PBEsol": -5.5, "HSE06": -4.39, "DD-PBE0": -4.31}}, "references'_moments_μB": {"the_free_atom": 3.0}, "mean_charge_levels_over_the_valence_edge_eV": {"r²SCAN": {"+2/+1": 1.1, "+1/0": 3.49}, "r²SCAN+rVV10": {"+2/+1": 1.13, "+1/0": 3.53}, "PBEsol": {"+2/+1": 0.66, "+1/0": 3.43}, "HSE06": {"+2/+1": 1.86, "+1/0": 4.17}, "DD-PBE0": {"+2/+1": 4.33, "+1/0": 6.1}}, "methods_agree_on": {"the_stablest_charge": true, "the_sign_from_its_crystal": true, "the_sign_from_the_free_atom": true}, "by_charge": {"0": {"mean_from_its_crystal_eV": {"r²SCAN": 3.73, "r²SCAN+rVV10": 3.81, "PBEsol": 4.04}, "mean_from_the_free_atom_eV": {"r²SCAN": -4.18, "r²SCAN+rVV10": -4.49, "PBEsol": -4.89, "HSE06": -3.73, "DD-PBE0": -3.33}, "r²SCAN_lowest_sites": {"cell 1": {"from_its_crystal_eV": 3.83, "film's_bonds_changed": {"broken": {"Si–O": 1, "C–H": 1}}, "neighbours_Å": "H 1.75, O 1.85, C 2.23, O 2.27, Si 2.64", "guest's_Bader_charge_e": 1.95, "cell's_moment_μB": 1.0, "guest's_Hirshfeld_moment_μB": 0.82, "highest_filled_level": {"over_the_film's_valence_edge_eV": 3.17, "share_on_the_guest": 0.59}, "lowest_empty_level": {"over_the_film's_valence_edge_eV": 5.11, "share_on_the_guest": 0.61}, "atoms_within_3.6_Å_of_the_guest_xyz": "H 0.02 -0.57 -1.66; O -0.03 -1.57 0.98; C -1.62 1.33 0.76; O 0.24 2.10 -0.83; Si 2.53 0.28 -0.68; H -1.30 1.60 1.78; H -2.61 0.88 0.79; Si -1.30 2.65 -0.42; Si 0.56 -2.56 2.15; O 2.51 1.49 -1.86; Si 1.55 2.75 -1.63"}, "cell 2": {"from_its_crystal_eV": 3.61, "film's_bonds_changed": {"broken": {"Si–O": 2, "C–H": 2}, "made": {"Si–H": 1, "Si–C": 1}}, "neighbours_Å": "H 1.73, O 1.90, O 1.91, C 2.17, O 2.78", "guest's_Bader_charge_e": 2.2, "cell's_moment_μB": 1.0, "guest's_Hirshfeld_moment_μB": 0.84, "highest_filled_level": {"over_the_film's_valence_edge_eV": 3.38, "share_on_the_guest": 0.66}, "lowest_empty_level": {"over_the_film's_valence_edge_eV": 5.62, "share_on_the_guest": 0.6}, "atoms_within_3.6_Å_of_the_guest_xyz": "H -0.59 1.60 -0.33; O -1.50 -0.56 -1.02; O 1.74 0.79 -0.07; C -0.53 -0.71 1.98; H 0.43 -0.79 2.49; O 1.75 -2.09 0.52; H -1.17 -0.03 2.54; H 0.06 2.40 1.94; O -0.64 -3.08 0.49; Si -1.25 -2.39 1.87; Si -3.06 -0.29 -1.43; Si 2.76 1.87 -0.73; Si 0.87 -3.37 0.02"}, "cell 3": {"from_its_crystal_eV": 3.77, "film's_bonds_changed": {"broken": {"Si–O": 1, "C–H": 1}}, "neighbours_Å": "H 1.75, O 1.85, C 2.26, O 2.37, O 2.53, Si 2.64", "guest's_Bader_charge_e": 1.98, "cell's_moment_μB": 1.0, "guest's_Hirshfeld_moment_μB": 0.76, "highest_filled_level": {"over_the_film's_valence_edge_eV": 3.47, "share_on_the_guest": 0.55}, "lowest_empty_level": {"over_the_film's_valence_edge_eV": 5.27, "share_on_the_guest": 0.52}, "atoms_within_3.6_Å_of_the_guest_xyz": "H -1.13 -0.81 -1.07; O 1.33 -0.65 -1.10; C 0.59 2.16 0.25; O -2.22 0.67 0.50; O -0.62 0.60 2.38; Si -0.23 -2.25 1.37; H 0.65 2.41 1.32; H -0.13 2.86 -0.20; Si -2.17 1.08 2.12; Si 2.22 2.50 -0.51; Si 2.58 -1.68 -1.42; H -1.03 2.09 -2.53; Si -3.50 -0.06 -0.29; Si 0.07 -0.38 3.53; O -0.12 -1.89 3.01; O 3.31 1.39 0.00"}}}, "+1": {"mean_from_its_crystal_eV": {"r²SCAN": 3.43, "r²SCAN+rVV10": 3.42, "PBEsol": 3.43}, "mean_from_the_free_atom_eV": {"r²SCAN": -4.48, "r²SCAN+rVV10": -4.89, "PBEsol": -5.5, "HSE06": -4.39, "DD-PBE0": -4.31}, "r²SCAN_lowest_sites": {"cell 1": {"from_its_crystal_eV": 3.43, "charge_correction_in_that_eV": 0.46, "film's_bonds_changed": {"broken": {"Si–O": 1, "C–H": 1}}, "neighbours_Å": "H 1.74, O 1.83, C 2.20, O 2.21, O 2.47, O 2.52, Si 2.60", "guest's_Bader_charge_e": 2.17, "cell's_moment_μB": 0, "highest_filled_level": {"over_the_film's_valence_edge_eV": 0.98, "share_on_the_guest": 0.31}, "lowest_empty_level": {"over_the_film's_valence_edge_eV": 3.48, "share_on_the_guest": 0.59}, "atoms_within_3.6_Å_of_the_guest_xyz": "H -1.48 -0.59 -0.69; O -0.06 -0.95 1.57; C -1.55 1.49 0.46; O 1.94 0.12 -1.05; O -0.30 1.55 -1.90; O 1.96 1.03 1.21; Si 0.26 -2.23 -1.30; H -1.11 2.14 1.24; H -2.51 1.12 0.80; Si -1.63 2.31 -1.15; Si 3.10 0.59 0.08; O 0.88 -1.61 -2.74; O 1.59 -2.88 -0.54; Si 1.99 -0.47 -2.65; Si 0.49 -1.46 3.05"}, "cell 2": {"from_its_crystal_eV": 3.33, "charge_correction_in_that_eV": 0.51, "film's_bonds_changed": {"broken": {"Si–O": 2, "C–H": 2}, "made": {"Si–H": 1, "Si–C": 1}}, "neighbours_Å": "H 1.74, O 1.83, O 1.85, C 2.16, O 2.37, O 2.45", "guest's_Bader_charge_e": 2.65, "cell's_moment_μB": 0, "highest_filled_level": {"over_the_film's_valence_edge_eV": -0.74, "share_on_the_guest": 0.14}, "lowest_empty_level": {"over_the_film's_valence_edge_eV": 3.45, "share_on_the_guest": 0.57}, "atoms_within_3.6_Å_of_the_guest_xyz": "H 0.32 -0.93 -1.43; O -1.63 0.52 -0.66; O 1.30 1.30 -0.15; C -0.57 -0.45 2.04; O 1.62 -1.66 0.48; O -0.75 -2.32 0.21; H 0.33 -0.56 2.64; H -1.19 0.35 2.45; Si 0.74 -2.91 -0.19; Si -1.37 -2.06 1.78; H -0.09 2.64 1.81; Si -3.14 0.31 -1.38; Si 2.50 2.26 -0.81"}, "cell 3": {"from_its_crystal_eV": 3.54, "charge_correction_in_that_eV": 0.54, "film's_bonds_changed": {"broken": {"Si–O": 1, "C–H": 1}}, "neighbours_Å": "H 1.73, O 1.83, C 2.14, O 2.20, O 2.48, Si 2.69", "guest's_Bader_charge_e": 2.22, "cell's_moment_μB": 0, "highest_filled_level": {"over_the_film's_valence_edge_eV": -0.02, "share_on_the_guest": 0.3}, "lowest_empty_level": {"over_the_film's_valence_edge_eV": 3.3, "share_on_the_guest": 0.54}, "atoms_within_3.6_Å_of_the_guest_xyz": "H -0.86 -0.09 -1.50; O 1.39 -0.78 -0.90; C 0.86 1.92 0.40; O -2.12 0.40 0.44; O -0.63 0.51 2.34; H 0.02 2.56 0.08; Si -0.02 -2.31 1.38; H 1.01 2.10 1.47; Si -2.20 0.92 2.06; Si 2.36 2.42 -0.56; Si 2.64 -1.75 -1.45; O -1.41 -3.05 0.96; Si -3.47 -0.20 -0.41; Si 0.10 -0.43 3.52; H -1.01 2.10 -2.68; O -0.02 -1.95 2.99"}}}, "+2": {"mean_from_its_crystal_eV": {"r²SCAN": 5.53, "r²SCAN+rVV10": 5.41, "PBEsol": 5.6}, "mean_from_the_free_atom_eV": {"r²SCAN": -2.39, "r²SCAN+rVV10": -2.89, "PBEsol": -3.34, "HSE06": -2.74, "DD-PBE0": -3.52}, "r²SCAN_lowest_sites": {"cell 1": {"from_its_crystal_eV": 5.32, "charge_correction_in_that_eV": 1.97, "film's_bonds_changed": {"broken": {"C–H": 1}}, "neighbours_Å": "H 1.75, O 2.15, C 2.16, O 2.18, O 2.26, O 2.28, O 2.37", "guest's_Bader_charge_e": 2.26, "cell's_moment_μB": 1.0, "guest's_Hirshfeld_moment_μB": 0.77, "highest_filled_level": {"over_the_film's_valence_edge_eV": 0.39, "share_on_the_guest": 0.64}, "lowest_empty_level": {"over_the_film's_valence_edge_eV": 1.72, "share_on_the_guest": 0.62}, "atoms_within_3.6_Å_of_the_guest_xyz": "H -1.54 -0.83 -0.11; O -0.64 1.20 -1.66; C -1.32 1.51 0.79; O 0.30 -1.91 1.01; O 1.75 0.45 1.37; O 2.08 -0.06 -0.94; O 0.39 -1.80 -1.48; H -0.66 2.27 1.25; H -2.07 1.24 1.54; Si -1.89 2.09 -0.84; Si 1.64 -1.01 -2.23; Si 0.40 -2.99 -0.30; Si 3.10 0.12 0.38; Si 0.37 1.48 -3.00; O 1.00 0.00 -3.30; Si 0.17 -2.26 2.68; Si 1.83 0.29 3.04"}, "cell 2": {"from_its_crystal_eV": 5.45, "charge_correction_in_that_eV": 2.02, "film's_bonds_changed": {"broken": {"C–H": 1}}, "neighbours_Å": "H 1.73, O 2.11, O 2.13, C 2.16, O 2.21, O 2.23, O 2.96", "guest's_Bader_charge_e": 2.22, "cell's_moment_μB": 1.0, "guest's_Hirshfeld_moment_μB": 0.82, "highest_filled_level": {"over_the_film's_valence_edge_eV": 0.17, "share_on_the_guest": 0.66}, "lowest_empty_level": {"over_the_film's_valence_edge_eV": 1.62, "share_on_the_guest": 0.63}, "atoms_within_3.6_Å_of_the_guest_xyz": "H 1.31 -0.90 -0.68; O -1.21 -1.73 -0.12; O -0.36 2.03 0.52; C -0.94 0.05 -1.95; O 1.84 1.15 0.39; O 0.37 -1.46 1.65; H -1.48 0.98 -2.14; H -0.25 -0.15 -2.77; Si -2.07 -1.35 -1.56; O -2.73 1.05 0.41; Si -0.80 -2.58 1.27; Si 1.21 2.70 0.38; Si -2.02 2.48 0.75; Si 3.34 0.44 0.86; O 2.85 -0.72 1.87; Si 1.68 -1.42 2.72"}, "cell 3": {"from_its_crystal_eV": 5.82, "charge_correction_in_that_eV": 1.91, "film's_bonds_changed": {"broken": {"C–H": 1}}, "neighbours_Å": "H 1.71, O 2.14, C 2.15, O 2.19, O 2.23, O 2.24", "guest's_Bader_charge_e": 2.2, "cell's_moment_μB": 1.0, "guest's_Hirshfeld_moment_μB": 0.82, "highest_filled_level": {"over_the_film's_valence_edge_eV": -0.07, "share_on_the_guest": 0.64}, "lowest_empty_level": {"over_the_film's_valence_edge_eV": 1.57, "share_on_the_guest": 0.61}, "atoms_within_3.6_Å_of_the_guest_xyz": "H -0.67 -0.89 1.29; O 0.17 1.24 1.74; C -1.83 0.60 -0.96; O -0.85 -1.74 -1.03; O 1.75 1.38 -0.04; O 1.35 -1.79 -0.11; H -2.42 1.13 -0.19; H -1.72 1.25 -1.83; H 1.01 0.28 -2.66; Si 0.09 -2.90 -0.30; Si 1.24 2.40 1.21; Si -2.40 -1.09 -1.40; Si 0.04 0.54 3.34; H 0.77 -1.77 2.84; Si 3.38 1.09 -0.47; Si 2.95 -1.91 -0.70"}}}}, "doubts": ["The cells are too small for a higher charge, which may be stabler."], "run_times": ["the guest's starting places, by geometry alone, 3 runs: 13 s each on 4 vCPUs (AMD EPYC 9755).", "relaxations with a learned potential, and not DFT, 18 runs (145 atoms): 5 to 43 s each on one shared H100.", "relaxations at each charge, in r²SCAN at the searches' cutoff, in our DFT code, 3 runs (145 atoms): 220 to 234 s each on one H100.", "relaxations at each charge, in r²SCAN at the searches' cutoff, in our DFT code, 3 runs (145 atoms): 626 to 2,463 s each on 4 vCPUs (AMD EPYC 9755).", "single points in r²SCAN, then r²SCAN+rVV10, then PBEsol, with the search for lower states, in our DFT code, 12 runs (144 to 145 atoms): 53 to 373 s each on 8 vCPUs (AMD EPYC, AMD EPYC 9755).", "single points in HSE06, then DD-PBE0, with the search for lower states, in our DFT code, 3 runs (144 atoms): 16 to 21 s each on one H200.", "relaxations of the film with the guest taken out, in r²SCAN at the searches' cutoff, in our DFT code, 3 runs (144 atoms): 623 to 809 s each on 4 vCPUs (AMD EPYC 9755).", "single points in r²SCAN, with the search for lower states, in our DFT code, 3 runs (144 atoms): 78 to 167 s each on 8 vCPUs (AMD EPYC 9755).", "single points in HSE06, then DD-PBE0, with the search for lower states, in our DFT code, 9 runs (145 atoms): 34 to 59 s each on one H100.", "the free atom in r²SCAN, in our DFT code (1 atoms): 185 s on 8 vCPUs (Intel Xeon).", "the free atom in r²SCAN+rVV10, in our DFT code (1 atoms): 312 s on 8 vCPUs (Intel Xeon).", "the free atom in PBEsol, in our DFT code (1 atoms): 91 s on 8 vCPUs (AMD EPYC).", "the free atom in HSE06, in our DFT code (1 atoms): 146 s on 8 vCPUs (AMD EPYC).", "the free atom in DD-PBE0, in our DFT code (1 atoms): 530 s on 8 vCPUs (AMD EPYC 9755).", "the guest's own crystal, relaxed in r²SCAN, in our DFT code (1 atoms): 25 s on 8 vCPUs (Intel Xeon).", "the guest's own crystal, relaxed in r²SCAN+rVV10, in our DFT code (1 atoms): 25 s on 8 vCPUs (Intel Xeon).", "the guest's own crystal, relaxed in PBEsol, in our DFT code (1 atoms): 19 s on 8 vCPUs (AMD EPYC)."]}